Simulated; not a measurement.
{"formula": "Ti2NiRh2CuAl2", "space_group": "P-4m2", "property": "magnetic ground state among collinear orders", "method": {"name": "r²SCAN", "program": "dft", "known_error": "On metals of V to Ni other than oxides and halides in our tests, it told rightly whether a magnet has a net moment or is an antiferromagnet in 82 of 96, made strong magnets' net moments 14% too large on average, and gave moments to 13 of 22 that have no magnetic order. Its competing phases and elements may have used any of our builds. Put on one zero, their energies agreed within 0.13 meV per atom in nine of ten, but about one magnetic run in fifty ended in another state."}, "notes": ["The moments are spins alone, and a site's is that within a sphere whose radius is about 0.4 of its atom's shortest bond.", "A label such as Rh2 counts that element's sites, in the structure's order.", "Plain r²SCAN's moments in the antiferromagnetic metals that we tested were about right where the measured ones are large, but 1 to 2 μB too high where those are about 2 μB or less. Plain r²SCAN also gives moments, small or large, to many metals that have no magnetic order."], "caution": "Some of these results are doubtful; see the notes after them.", "structure": {"cell": {"a": 4.251, "c": 6.027}, "sites": [["Ti", "2g", 0, 0.5, 0.2469], ["Ni", "1a", 0, 0, 0], ["Rh", "1b", 0.5, 0.5, 0], ["Rh", "1d", 0, 0, 0.5], ["Cu", "1c", 0.5, 0.5, 0.5], ["Al", "2g", 0, 0.5, 0.7506]], "relaxed_in": "r²SCAN", "starting_structure": "a calculated one from the Open Quantum Materials Database"}, "values": {"magnetic_order": "antiferromagnetic", "kind_of_order_is_decided_in_this_method": true, "net_moment_μB_per_formula_unit": 0.0, "site_moments_μB": {"Ti": [0.07, -0.07, 0.0], "Ni": [0.69, -0.69], "Rh2": [0.04, -0.04]}, "list_of_orders": [{"order": "the ground state's order (spins opposed in half of the Ni–Ni pairs at 4.26 Å and all at 6.00 Å)", "energy_meV_per_magnetic_atom": -70}, {"order": "spins opposed in half of the Ni–Ni pairs at 4.26 Å and none at 6.00 Å", "energy_meV_per_magnetic_atom": -20}, {"order": "no moments", "energy_meV_per_magnetic_atom": 0}]}, "ground_state": {"method": "r²SCAN", "program": "dft", "energy_above_hull_meV_per_atom": 45}, "notes_on_the_results": {"notes": ["By their coarse meshes of k-points, the list's energies can be several meV off.", "Spins are opposed in half of the Ni–Ni pairs at 4.25 Å and in all at 6.02 Å. The spins form alternating (101) layers, 3.5 Å apart. Only some starts reach its moments, and DFT often gives such a metal moments that the real one lacks, so this one's may not be real.", "This is the lowest state found from nine collinear starts. The list's distances and energies, per Ni, are from rougher runs with fewer k-points, on the structure relaxed from parallel spins. With the two compared states relaxed and with the full k-points, this state lies 66 meV per Ni below the state without moments."]}}